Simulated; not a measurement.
{"material": "amorphous La₇₄Al₁₅Zr₆Hf₅ oxide", "nominal_atomic_percent": {"Al": 5.87, "Hf": 1.96, "La": 28.96, "O": 60.86, "Zr": 2.35}, "how_its_cells_were_made": "The learned potential PET-MAD-S 1.6 cooled 6 melts of about 99 atoms (starting temperature 3500 to 4400 K) at 76 to 97 K/ps, with its pressure corrected to DFT's, to 45% of their starting temperature, and then to 300 K in a few ps. VASP, in r²SCAN+rVV10 without spin, then relaxed each glass's atoms and volume at 0 K. Springs kept the hot anions from pairing. So fast a quench leaves more disorder than a real glass has, and the composition may really crystallise or unmix.", "cell": "Number 1 of 6. One cell's values scatter about the glass's.", "atoms_in_the_cell": {"Al": 6, "Hf": 2, "La": 28, "O": 59, "Zr": 2}, "structure": {"method": "A learned potential's quench, last relaxed in r²SCAN+rVV10 by our DFT code.", "cubic_cell_side_angstrom": 11.456, "positions_angstrom": {"Al": [[2.85, 3.43, 5.1], [9.61, 2.33, 7.34], [9.31, 8.0, 2.94], [1.52, 11.37, 0.72], [11.31, 3.33, 5.05], [10.7, 2.0, 2.27]], "Hf": [[7.14, 1.99, 2.4], [4.29, 2.88, 7.87]], "La": [[7.42, 1.53, 9.7], [8.79, 5.97, 5.28], [8.63, 4.81, 1.5], [6.91, 3.0, 5.93], [4.96, 10.86, 7.72], [0.35, 9.82, 3.09], [7.94, 8.87, 8.37], [8.9, 11.41, 5.12], [10.67, 10.86, 9.12], [8.67, 10.57, 0.89], [2.54, 2.79, 2.11], [5.27, 3.78, 0.02], [11.26, 8.59, 6.42], [2.36, 5.32, 10.7], [1.28, 0.68, 6.35], [6.37, 7.16, 11.13], [5.37, 5.11, 3.45], [10.8, 7.34, 11.35], [0.98, 5.31, 7.48], [3.64, 8.43, 5.37], [4.68, 0.32, 4.22], [2.64, 8.72, 9.04], [0.69, 6.05, 3.34], [8.87, 5.25, 8.82], [5.16, 5.97, 7.74], [11.04, 2.61, 10.38], [5.02, 10.59, 0.27], [3.2, 7.91, 1.71]], "O": [[4.73, 5.71, 10.19], [11.06, 5.06, 5.23], [3.26, 10.65, 5.82], [1.71, 9.71, 1.12], [11.32, 10.71, 5.1], [3.63, 10.82, 9.69], [9.09, 2.96, 9.08], [5.14, 2.58, 2.43], [6.65, 10.66, 9.41], [0.45, 0.71, 1.87], [9.43, 9.07, 10.16], [9.35, 0.64, 10.66], [1.87, 8.16, 3.74], [11.05, 1.5, 8.09], [2.74, 1.54, 8.08], [4.6, 8.43, 7.62], [6.11, 3.73, 8.25], [2.74, 4.65, 3.86], [3.11, 0.72, 0.73], [10.34, 1.99, 5.63], [5.2, 1.43, 6.71], [10.21, 8.91, 1.63], [7.38, 2.96, 0.51], [7.54, 3.81, 3.47], [1.94, 7.31, 6.79], [0.2, 3.04, 3.36], [9.44, 9.99, 7.11], [1.03, 10.08, 7.86], [4.75, 1.97, 9.82], [8.42, 9.68, 3.36], [8.98, 3.97, 6.71], [2.04, 2.95, 10.94], [3.52, 4.71, 1.25], [1.18, 7.2, 9.75], [7.02, 6.8, 8.81], [6.52, 5.54, 5.74], [1.31, 6.55, 1.11], [4.65, 9.97, 2.62], [8.76, 6.12, 11.03], [6.8, 9.01, 1.14], [9.18, 1.18, 2.64], [10.09, 6.42, 2.24], [1.36, 3.28, 6.05], [6.75, 0.43, 1.15], [4.22, 8.39, 11.17], [5.97, 9.73, 5.06], [7.75, 7.17, 3.39], [3.08, 4.53, 8.32], [6.3, 5.53, 1.28], [11.3, 4.8, 9.44], [2.84, 1.83, 4.35], [10.45, 7.92, 4.32], [9.64, 6.99, 7.28], [4.32, 3.81, 5.98], [10.43, 3.2, 1.03], [8.17, 1.27, 7.16], [0.98, 0.31, 10.55], [6.9, 1.14, 4.27], [4.88, 7.4, 3.5]], "Zr": [[6.43, 8.86, 3.27], [2.82, 1.23, 10.06]]}}, "density": {"method": "The volume that VASP's r²SCAN+rVV10 gave after the learned potential's quench.", "known_error": "It was 4% from the measured density (root mean square) in 45 oxide glasses and dense films.", "g_per_cm3": 6.11}, "thermal_conductivity": {"method": "Calculated by the harmonic theory of Allen and Feldman, in r²SCAN+rVV10 without spin, by our plane-wave PAW DFT code. That relaxed the cell's atoms again at its volume, to 0.003 eV/Å, and found its force constants by perturbation theory, at 500 eV and Γ. They were interpolated to 4×4×4 wavevectors, with the long-ranged forces of the Born charges. A mode's diffusivity sums its couplings to the others by the heat flux, and we gave that sum's delta function a Gaussian's standard deviation of 0.94 meV, which is four spacings of the lower half of the modes. The modes have Bose–Einstein statistics, and the structure is frozen at every temperature. Anharmonicity, the long free paths of sound waves, any electrons' heat and a film's interfaces are left out.", "known_error": "It usually reads low, and it failed its check on films. For about 55 bulk oxide glasses at room temperature, it gave a median 0.8 of the measured value, and 0.65 to 1.1 for eight in ten. About a quarter of those were measured as diffusivities, which we multiplied by our own heat capacities. For 19 oxide and nitride films the median was 0.8 too, but that range was 0.5 to 1.6, and it predicted the changes between one laboratory's films no better than assuming none. In–Zn and In–Ga–Zn oxides read 0.45 to 0.75, and no oxide of Hf or Zr could be checked. Other temperatures are nearly unchecked, and the cold values can be much lower still, as Si₃N₄'s was at 100 K.", "cautions": ["Some of these results are doubtful; see the notes after them."], "at_300_k_w_per_m_k": 0.739, "along_x_y_and_z_at_300_k_w_per_m_k": [0.732, 0.754, 0.731], "by_temperature_w_per_m_k": {"100 K": 0.41, "150 K": 0.548, "200 K": 0.64, "250 K": 0.7, "300 K": 0.739, "400 K": 0.785, "500 K": 0.809, "600 K": 0.823}, "notes_on_the_results": {"cautions": ["In this cell, some interpolated modes away from Γ are imaginary, and are left out."]}}, "dielectric_response": {"method": "Perturbation theory in r²SCAN+rVV10 by our DFT code, on a shifted 2×2×2 mesh, with the ions' part from the harmonic modes at Γ. One soft mode can dominate that part in a cell.", "known_error": "These weren't themselves checked against measurements. In 356 oxide cells both constants were a median 2% above those of a method in VASP, whose static constant erred by about 25% against measured oxides. That one was 1.6 to 1.8 times too high for five of nine films with much La or Zr, and only 0.4 to 0.6 of the four highest measured constants, those of Nb₂O₅, SrTa₂O₆, LaLuO₃ and a bismuth borate.", "electronic_dielectric_constant": 4.15, "static_dielectric_constant": 26.2, "mean_born_charges_e": {"Al": 2.69, "Hf": 4.84, "La": 4.08, "O": -2.54, "Zr": 4.85}}, "run_times": ["r²SCAN+rVV10 relaxation, perturbation theory with a field and Allen–Feldman sums in our DFT code (97 atoms): 624 s on 16 vCPUs (AMD EPYC)."]}